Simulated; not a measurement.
{"formula": "CaLa2As2", "space_group": "P4/mbm", "property": "electric field gradients and quadrupole couplings", "method": {"name": "r²SCAN+rVV10", "program": "dft", "known_error": "In our tests on 74 crystals, 83 quadrupole couplings of various elements lay typically 10% from the measured ones, and within 25% four times in five, though small ones can be far off."}, "notes": ["The gradients are for atoms at rest. Vzz is the tensor's principal value of largest size. A coupling is the size of eQVzz/h, for the isotope's tabulated quadrupole moment Q (Stone, IAEA, INDC(NDS)-0833, 2021)."], "caution": "Some of these results are doubtful; see the notes after them.", "values": {"sites": {"Ca": {"Vzz_1e21_V_per_m2": -0.72, "asymmetry": 0.0, "isotope": "43Ca", "quadrupole_coupling_size_MHz": 0.708, "highest_NQR_line_MHz": 0.152}, "La": {"Vzz_1e21_V_per_m2": -11.0, "asymmetry": 0.18, "isotope": "139La", "quadrupole_coupling_size_MHz": 54.9, "highest_NQR_line_MHz": 11.7}, "As": {"Vzz_1e21_V_per_m2": -1.87, "asymmetry": 0.19, "Vzz_axis": "at right angles to c", "isotope": "75As", "quadrupole_coupling_size_MHz": 14.0, "highest_NQR_line_MHz": 7.06}}}, "structure": {"cell": {"a": 8.106, "c": 4.197}, "sites": [["Ca", "2a", 0, 0, 0], ["La", "4h", 0.1514, 0.6514, 0.5], ["As", "4g", 0.3437, 0.8437, 0]], "relaxed_in": "r²SCAN+rVV10", "starting_structure": "a calculated one from the Alexandria database"}, "ground_state": {"method": "r²SCAN+rVV10", "program": "dft", "energy_above_hull_meV_per_atom": 11, "magnetic_order": "none"}, "notes_on_the_results": {"notes": ["By Löwdin's projections, As's p orbital along the axis of Vzz holds 1.31 electrons, and the two across it 1.33 each on average. These counts move charge from anions to cations, so they compare only between sites with like neighbours, and to about 0.03 electron. In our tests an imbalance of under 0.2 electron followed the gradient poorly.", "At Ca and La, a coarser mesh of k-points may change the gradient by up to a quarter, or by 0.04 × 10²¹ V/m² where it is small."]}, "run_times": {"this_property": ["r²SCAN+rVV10 single point with electric field gradients, 2 runs (10 atoms): 19 s (640 k-points) and 21 s (1,372 k-points) on 16 vCPUs (AMD EPYC).", "r²SCAN+rVV10 single point (10 atoms, 288 k-points): 42 s on 4 vCPUs (AMD EPYC).", "Together these used 13 vCPU-minutes."]}}